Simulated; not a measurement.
{"formula": "Sr2GaAlSe5", "space_group": "Cmc2_1", "property": "point defect", "of": {"defect": "F on Se's site", "site": ["Se", "4a", 0, 0.2835, 0.0216]}, "method": {"name": "HSE06 supercell at one k-point, with the atoms held where r²SCAN+rVV10 left them after a search in PBEsol, and corrected for its size", "program": "VASP 6.6.1, with our DFT code for the band gap and the permittivities, and pydefect 0.10.1 for the correction"}, "notes": ["Only the nearest neighbours are listed, so longer bonds may be left out.", "A shallow level's depth isn't the hybrid's own, since the model takes its mass and permittivity from the study in r²SCAN.", "The remaining notes are on the crystal's structure and ground state.", "The gap in r²SCAN+rVV10 is typically 20 to 30% too narrow, by our tests."], "structure": {"cell": {"a": 3.889, "b": 18.713, "c": 12.404}, "sites": [["Sr", "4a", 0, 0.1156, 0], ["Sr", "4a", 0, 0.1231, 0.3794], ["Ga", "4a", 0, 0.4371, 0.2329], ["Al", "4a", 0, 0.2265, 0.6575], ["Se", "4a", 0, 0.0429, 0.6222], ["Se", "4a", 0, 0.2835, 0.0216], ["Se", "4a", 0, 0.3114, 0.2926], ["Se", "4a", 0, 0.3525, 0.687], ["Se", "4a", 0, 0.4956, 0.4007]], "relaxed_in": "r²SCAN+rVV10", "starting_structure": "a calculated one from the Alexandria database"}, "values": {"host_band_gap_eV": 2.27, "stable_charges": [1, 0], "transition_levels": [{"charges": "+1/0", "above_valence_band_eV": 2.24, "below_conduction_band_eV": 0.03, "kind": "shallow donor"}]}, "ground_state": {"method": "r²SCAN+rVV10", "program": "our DFT code", "energy_above_hull_meV_per_atom": 67, "magnetic_order": "none"}, "notes_on_the_results": {"notes": ["Charges from +1 to −1 were calculated, in a supercell of 54 atoms whose images lie 11.0 Å apart. There, at one mean-value k-point, away from Γ, VASP relaxed 13 defect structures with PBEsol, and then, with r²SCAN+rVV10, the best at each charge that the defect held. A relaxation stops, often at its first step in the second functional, once it is predicted to gain under 4 meV more in the first or 8 meV in the second, and that gain is counted. One that runs out of steps may have up to 50 meV left. The size correction (after Kumagai and Oba) uses a static permittivity of 12.5 to 16.3 by axis. Of three sites it is on the one that is lowest at a charge of +1, by 0.20 and 0.35 eV in PBEsol. Its other charges were started only there, and on another site its levels may differ. Of the five sites that Se has, only three were calculated.", "VASP then ran HSE06 on three of the defect's structures and on the perfect cell, with the atoms held. Those are the states that were stable in r²SCAN or might become so, and the hybrid hasn't tested any other charge. The valence-band top is the perfect cell's highest level, moved by r²SCAN's step from its k-point to the true top, and the gap of 2.3 eV is HSE06's by our DFT code.", "As the Fermi level rises through the gap, the defect's charge goes from +1 to 0. (+1/0) is shallow: no deeper state of its electron was found, and a hydrogen-like model with a calculated band mass of 0.41 free-electron masses binds it by roughly 0.028 eV. No negative state was found to be stable in the gap.", "Counting from the valence-band top, the study from r²SCAN+rVV10's energies, in the same gap, has (+1/0) shallow, about 0.028 eV from the conduction-band bottom by a hydrogen-like model.", "At a charge of +1, it has 1 Al at 1.79 Å and 1 Sr at 2.53 Å, where Se had 2 Al at 2.58 Å and 3 Sr at 3.15 Å (of which 2 Sr are now 3.49 to 3.85 Å away and 1 Al is now 3.85 Å away), and lies 1.0 Å off the site."], "on_the_method": {"known_error": "Twenty donors' levels were 0.13 eV from measured ones on average, but the eight deeper than 0.1 eV were 0.3 off and the worst 1.2."}}, "run_times": {"this_property": ["Our DFT code, r²SCAN single point, 2 runs (18 atoms): 13 s (20 k-points) and 39 s (80 k-points) on 4 vCPUs (AMD EPYC).", "Our DFT code, r²SCAN single point with band energies (18 atoms, 20 k-points, bands at 48 k-points): 17 s on 16 vCPUs (AMD EPYC).", "Our DFT code, r²SCAN single point with band energies, 2 runs (18 atoms): 20 s (20 k-points, bands at 8 k-points) and 31 s (81 k-points, bands at 4 k-points) on 4 vCPUs (AMD EPYC).", "Our DFT code, HSE06 single point with band energies (18 atoms, 20 k-points, bands at 1 k-point): 3.3 min on 16 vCPUs (AMD EPYC).", "Our DFT code, r²SCAN DFPT Γ-point phonons, permittivity and Born charges with their ground state (18 atoms, 40 k-points, further k-points of its own for the field's response): 2.8 min on 16 vCPUs (AMD EPYC).", "pydefect, finite-size charge corrections, 16 runs: 2 to 3 s each on 4 vCPUs, summing to 42 s.", "Its runs, timed or not, include those on the perfect crystal, and the semilocal search for the defect's structures."]}}